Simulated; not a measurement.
{"formula": "VPO4", "space_group": "Cc", "property": "effective masses", "method": {"name": "r²SCAN+U without spin–orbit coupling or phonons, as the bare bands' conductivity masses, averaged over each edge's carriers at 300 K", "program": "The DFT code and BoltzTraP2 26.3.1"}, "notes": ["A carrier's mass is the harmonic mean over directions.", "The distance to the next band is the least at one k-point, among the states within 0.1 eV of the edge.", "A density-of-states mass is that of one band with both spins which would hold as many carriers.", "The moments are held in their order, which a real crystal may have lost at 300 K. Another order, even of nearly the same energy, can halve or double a heavy mass.", "These masses can depend strongly on the U, and with the same U two codes differed by a quarter in one of our tests. Real carriers in such a crystal may hop as small polarons, which are left out.", "Coordinates of k are in the reciprocal axes of the conventional cell.", "The remaining notes are on the crystal's structure and ground state.", "In our tests on oxides, the gap in r²SCAN with a U missed measured ones by 0.5 eV on average, and was about as often too wide as too narrow.", "r²SCAN+U can choose the wrong magnetic order, or give one to a crystal that really has none."], "caution": "Some of these results are doubtful; see the notes after them.", "values": {"electron_mass_mₑ": 11, "electron_masses_by_direction_mₑ": {"at 12° from a": 5.4, "at 12° from the normal to the ab plane": 18, "along b": 30}, "electron_density_of_states_mass_mₑ": 14, "effective_density_of_conduction_states_at_300_K_per_cm3": 1.3e+21, "conduction_bottom_at": "near k = (0.04, 0, −0.31)", "distance_to_the_next_conduction_band_of_its_spin_eV": 0.0, "distance_to_the_conduction_bottom_of_the_other_spin_eV": 1.22, "hole_mass_mₑ": 3.2, "hole_masses_by_direction_mₑ": {"at 5° from [10−1]": 3.1, "along [101]": 3.3, "along b": 3.4}, "hole_density_of_states_mass_mₑ": 3.0, "effective_density_of_valence_states_at_300_K_per_cm3": 1.3e+20, "valence_top_at": "near k = (0.66, 0.01, −0.28)", "distance_to_the_next_valence_band_of_its_spin_eV": 0.14, "distance_to_the_valence_top_of_the_other_spin_eV": 1.53}, "structure": {"cell": {"a": 5.738, "b": 9.112, "c": 5.296, "beta": 120.46}, "sites": [["V", "4a", 0, 0.1176, 0], ["P", "4a", 0.0298, 0.3713, 0.5277], ["O", "4a", 0.1077, 0.2836, 0.3316], ["O", "4a", 0.2672, 0.0371, 0.8672], ["O", "4a", 0.2875, 0.4702, 0.6767], ["O", "4a", 0.502, 0.2178, 0.2503]], "relaxed_in": "r²SCAN+U (U = 1 eV on V)", "starting_structure": "a calculated one from the Alexandria database"}, "ground_state": {"method": "r²SCAN+U", "program": "dft", "energy_above_hull_meV_per_atom": 94, "magnetic_order": "ferromagnetic", "kind_of_order_is_decided_in_this_method": false}, "notes_on_the_results": {"notes": ["The gap of these bands, 1.92 eV, is well under HSE06's, 3.57, but HSE06 can overstate the gaps of such compounds, so either may be the nearer.", "The remaining notes are on the crystal's structure and ground state.", "The crystal lies 94 meV per atom above another structure of this formula, a measured one (COD 8103857) in space group Cmcm.", "The magnetic order is undecided, since the lowest states are too close to rank with confidence.", "The gap depends on the order: in r²SCAN+U and on the same k-points, another state, with opposed spins and no net moment, has a gap that is 0.37 eV wider."], "on_the_method": {"known_error": "We have no test on magnets or on bands as narrow as its electrons' and holes', whose masses depend strongly on the functional and the U, and whose real carriers often hop as small polarons."}}, "run_times": {"this_property": ["r²SCAN+U single point with band energies, 6 runs (12 atoms, 336 k-points, spin-polarised): from 10 s (bands at 2 k-points) to 29 s (bands at 320 k-points) on 16 vCPUs (AMD EPYC), summing to 1.8 min.", "BoltzTraP2, band interpolation and Boltzmann transport (12 atoms, 7 bands, 514 irreducible k-points): 17 s on 4 vCPUs (AMD EPYC).", "Together these used 30 vCPU-minutes."]}}